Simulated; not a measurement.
{"formula": "ScCu2Ga2", "space_group": "Immm", "property": "orbital make-up of the electronic states", "method": {"name": "r²SCAN, with Löwdin's projections of the states", "program": "our DFT code", "known_error": "In our tests on 61 crystals, our DFT code and VASP agreed within 0.05 eV on a centre and 1 point on a share nine times in ten, but another choice of orbitals often changes a share by 10 to 60% of itself, and typically moves a centre by 0.1 eV, or by 0.3 for an early metal's d and 0.7 for a metal's p."}, "notes": ["Our DFT code projects the states on free atoms' orbitals, made orthogonal by Löwdin's method, and our own script averages over energy, so counts and shares are approximate.", "A shell's centre is the mean energy of the middle 80% of its filled states, over all its element's atoms, and its marks are the means around their 10% and 90% points. Its count includes its share of the bonds, so a formally empty shell has one too.", "Energies are from the Fermi level, and states are counted down to −12 eV, or −17 for Sc 3d, Ga 4s and Ga 4p. A shell may have gaps between its marks, so its centre is a mean and needn't be a level. Weight in a distant band can pull a mark far out, and the centre too.", "Densities of states are of both spins, and are converged to about 5%, except beside narrow peaks and in dips. Those at the Fermi level are averaged over about 0.1 eV, so beside a steep edge they take in its tail.", "The rest of the states lies in shells that aren't named, such as most elements' outer s, or in no orbital, as between the atoms. Most metals' empty p shells aren't projected on, so their neighbours' counts and shares take in part of that weight.", "The d shell of Sc is wide enough to take in part of the neighbours' states, so its weight in the filled states and at the Fermi level can be too high."], "values": {"filled_shells": {"Sc 3d": {"electrons_per_atom": 1.9, "centre_eV": -1.91, "lower_mark_eV": -6.0, "upper_mark_eV": -0.3}, "Cu 3d": {"electrons_per_atom": 9.7, "centre_eV": -3.31, "lower_mark_eV": -4.3, "upper_mark_eV": -2.3}, "Ga 4s": {"electrons_per_atom": 1.2, "centre_eV": -6.98, "lower_mark_eV": -9.4, "upper_mark_eV": -2.2}, "Ga 4p": {"electrons_per_atom": 2.6, "centre_eV": -3.2, "lower_mark_eV": -7.1, "upper_mark_eV": -0.7}}, "states_at_the_fermi_level_per_eV_per_atom": 0.33, "mean_states_per_eV_per_atom_in_ranges_from_the_fermi_level": {"−1.5 to 0 eV": 0.47, "−0.3 to 0 eV": 0.38, "0 to 0.3 eV": 0.31, "0 to 1.5 eV": 0.34}, "shares_at_the_fermi_level_percent": {"Sc 3d": 41, "Ga 4p": 33, "Cu 3d": 12, "Ga 4s": 4, "the rest": 9}, "states_at_the_fermi_level_per_eV_per_atom_of_its_element": {"Sc 3d": 0.68, "Cu 3d": 0.1, "Ga 4s": 0.036, "Ga 4p": 0.27}}, "structure": {"cell": {"a": 3.24, "b": 4.18, "c": 11.264}, "sites": [["Sc", "2a", 0, 0, 0], ["Cu", "4j", 0.5, 0, 0.2227], ["Ga", "4i", 0, 0, 0.3892]], "relaxed_in": "r²SCAN", "starting_structure": "a calculated one from the Alexandria database"}, "ground_state": {"method": "r²SCAN", "program": "our DFT code", "energy_above_hull_meV_per_atom": 37, "magnetic_order": "none"}, "notes_on_the_results": {"notes": ["Within 1.5 eV of the Fermi level the density of states, per eV and atom and averaged over about 0.1 eV, is highest (0.53) at −1.45 eV. Within 1.5 eV of the Fermi level it is lowest (0.24) at the upper end of that range."]}, "run_times": {"this_property": ["Our DFT code, r²SCAN single point with density of states (5 atoms, 11×11×11 k-mesh, 21×21×21 k-mesh for the density of states): 24 s on 16 vCPUs (AMD EPYC)."]}}